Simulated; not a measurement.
{"formula": "HgIn2Ga2Cl6", "space_group": "P-1", "property": "orbital make-up of the electronic states", "method": {"name": "r²SCAN+rVV10, with Löwdin's projections of the states", "program": "our DFT code", "known_error": "In our tests on 61 crystals, our DFT code and VASP agreed within 0.05 eV on a centre and 1 point on a share nine times in ten, but another choice of orbitals often changes a share by 10 to 60% of itself, and typically moves a centre by 0.1 eV, or by 0.3 for an early metal's d and 0.7 for a metal's p."}, "notes": ["Our DFT code projects the states on free atoms' orbitals, made orthogonal by Löwdin's method, and our own script averages over energy, so counts and shares are approximate.", "A shell's centre is the mean energy of the middle 80% of its filled states, over all its element's atoms, and its marks are the means around their 10% and 90% points. Its count includes its share of the bonds, so a formally empty shell has one too.", "Energies are from the valence-band top, and states are counted down to −17 eV. A shell may have gaps between its marks, so its centre is a mean and needn't be a level. Weight in a distant band can pull a mark far out, and the centre too.", "The shares of the highest filled and the lowest empty state are means over any states that are degenerate with them. Those within 0.3 eV can differ, since a flatter band nearby can outweigh that state.", "The rest of the states lies in shells that aren't named, such as most elements' outer s, or in no orbital, as between the atoms. Most metals' empty p shells aren't projected on, so their neighbours' counts and shares take in part of that weight.", "These states are calculated without spin–orbit coupling, which would split Hg 5d and In 5p.", "The remaining notes are on the crystal's structure and ground state.", "The gap of a halide in r²SCAN+rVV10 is typically 25 to 35% too narrow, by our tests."], "caution": "The crystal's structure or ground state is in some doubt; see the notes after the results.", "values": {"filled_shells": {"Hg 5d": {"electrons_per_atom": 10.0, "centre_eV": -5.04, "lower_mark_eV": -5.4, "upper_mark_eV": -4.7}, "In 5s": {"electrons_per_atom": 1.9, "centre_eV": -2.49, "lower_mark_eV": -5.2, "upper_mark_eV": -0.4}, "In 5p": {"electrons_per_atom": 0.8, "centre_eV": null, "lower_mark_eV": null, "upper_mark_eV": -1.0}, "Ga 4s": {"electrons_per_atom": 1.0, "centre_eV": -6.97, "lower_mark_eV": -15.3, "upper_mark_eV": -1.7}, "Ga 4p": {"electrons_per_atom": 1.6, "centre_eV": null, "lower_mark_eV": null, "upper_mark_eV": -1.4}, "Cl 3p": {"electrons_per_atom": 5.4, "centre_eV": -2.99, "lower_mark_eV": -5.1, "upper_mark_eV": -1.6}}, "shares_within_0.3_eV_of_the_valence_band_top_percent": {"In 5s": 36, "Cl 3p": 22, "In 5p": 5, "Ga 4p": 2, "Ga 4s": 1, "the rest": 35}, "shares_within_0.3_eV_of_the_conduction_band_bottom_percent": {"In 5p": 58, "Ga 4s": 11, "Cl 3p": 9, "Ga 4p": 5, "In 5s": 1, "the rest": 15}, "shares_of_the_highest_filled_state_percent": {"In 5s": 35, "Cl 3p": 24, "In 5p": 5, "Ga 4p": 3, "Ga 4s": 1, "the rest": 32}, "shares_of_the_lowest_empty_state_percent": {"In 5p": 60, "Ga 4p": 16, "Cl 3p": 4, "Ga 4s": 2, "the rest": 18}}, "structure": {"cell": {"a": 5.631, "b": 8.848, "c": 7.958, "alpha": 64.39, "beta": 76.91, "gamma": 61.66}, "sites": [["Hg", "1a", 0, 0, 0], ["In", "2i", 0.2908, 0.0457, 0.2648], ["Ga", "2i", 0.326, 0.5518, 0.6093], ["Cl", "2i", -0.0777, 0.7441, 0.4743], ["Cl", "2i", 0.2621, 0.3363, 0.8694], ["Cl", "2i", 0.3365, 0.7409, 0.7255]], "relaxed_in": "r²SCAN+rVV10", "starting_structure": "a calculated one from the Alexandria database"}, "ground_state": {"method": "r²SCAN+rVV10", "program": "our DFT code", "energy_above_hull_meV_per_atom": 47, "magnetic_order": "none"}, "notes_on_the_results": {"notes": ["Part of In 5p lies far down, among the s bands, which pull its lower mark down to −15.3 eV, and can pull its centre too, which comes out at −4.55 eV, so neither is given as a value.", "Part of Ga 4p lies far down, among the s bands, which pull its lower mark down to −15.8 eV, and can pull its centre too, which comes out at −6.23 eV, so neither is given as a value.", "The remaining notes are on the crystal's structure and ground state.", "The crystal's relaxation moved far from the starting structure."]}, "run_times": {"this_property": ["Our DFT code, r²SCAN+rVV10 single point with density of states (11 atoms, 80 k-points, 704-point k-mesh for the density of states): 40 s on 16 vCPUs (Intel Xeon)."]}}